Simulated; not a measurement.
{"formula": "Hf2TiNi2Pd2As4", "space_group": "Pm", "property": "plasma frequency and Fermi velocity", "method": {"name": "r²SCAN", "program": "The DFT code and BoltzTraP2 26.3.1", "known_error": "In our tests on 28 metals, its plasma frequencies missed the measured ones by 13% in the median and were mostly too high, most of all in the magnets Fe and FeSn, at 1.7 and 2.6 times the measured."}, "notes": ["BoltzTraP2 interpolated the bands from 6336 irreducible k-points. The sums over the Fermi surface are at 300 K, without spin–orbit coupling. The plasma frequency is Drude's, unscreened. All electrons are taken to have one mean free path λ, which isn't calculated. Correlations that make electrons heavier are left out."], "caution": "Some of these results are doubtful; see the notes after them.", "values": {"plasma_frequency_eV": 0.83, "rms_fermi_velocity_1e5_m_per_s": 1.78, "resistivity_times_mean_free_path_1e-16_ohm_m2": 141, "lowest_plasma_frequency_eV": 0.4, "highest_plasma_frequency_eV": 1.1, "resistivity_times_mean_free_path_along_best_axis_1e-16_ohm_m2": 76.6, "resistivity_times_mean_free_path_along_worst_axis_1e-16_ohm_m2": 514}, "structure": {"cell": {"a": 6.4, "b": 3.809, "c": 7.356, "beta": 89.9}, "sites": [["Hf", "1a", 0, 0, 0], ["Hf", "1b", 0.0719, 0.5, 0.6226], ["Ti", "1a", 0.507, 0, 0.1419], ["Ni", "1a", 0.3957, 0, 0.7598], ["Ni", "1a", 0.9113, 0, 0.3709], ["Pd", "1b", 0.1733, 0.5, 0.2522], ["Pd", "1b", 0.6902, 0.5, 0.8816], ["As", "1a", 0.3216, 0, 0.4477], ["As", "1a", 0.774, 0, 0.6698], ["As", "1b", 0.2996, 0.5, 0.9324], ["As", "1b", 0.7657, 0.5, 0.2252]], "relaxed_in": "r²SCAN", "starting_structure": "a calculated one from the Open Quantum Materials Database"}, "ground_state": {"method": "r²SCAN", "program": "dft", "energy_above_hull_meV_per_atom": 28, "magnetic_order": "none"}, "notes_on_the_results": {"notes": ["The plasma frequency is 1.10 eV along b, 0.83 at 16° from the normal to the ab plane and 0.40 at 16° from a, with a root mean square of 0.83. On their own k-mesh, these sums have 0.13 states per eV and atom at the Fermi level.", "The resistivity times λ is 76.6 × 10⁻¹⁶ Ω m² along b, 160 at 13° from the normal to the ab plane and 514 at 13° from a, with a harmonic mean of 141.", "In this method it has few carriers, whose number rests on a slight overlap of the bands, so these figures are only rough.", "The remaining notes are on the crystal's structure and ground state.", "The ground state's bands, in r²SCAN, touch or overlap only slightly, and that functional can close a real gap."]}, "run_times": {"this_property": ["r²SCAN single point with band energies, 14 runs (11 atoms, 240 k-points): from 22 s (bands at 310 k-points) to 2.0 min (bands at 1,267 k-points) on 16 vCPUs, summing to 15 min.", "BoltzTraP2, band interpolation and Boltzmann transport, 4 runs (11 atoms, 5 bands): from 3 s (120 irreducible k-points) to 24 s (2,275 irreducible k-points) on 4 vCPUs (AMD EPYC), summing to 34 s.", "BoltzTraP2, band interpolation and Boltzmann transport (11 atoms, 5 bands, 6,336 irreducible k-points): 99 s on 32 vCPUs (AMD EPYC).", "Together these used 4.9 vCPU-hours."]}}